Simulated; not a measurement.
{"formula": "Tl2Pt5S6", "space_group": "P2_1/c", "property": "effective masses", "method": {"name": "r²SCAN without spin–orbit coupling or phonons, as the bare bands' conductivity masses, averaged over each edge's carriers at 300 K", "program": "The DFT code and BoltzTraP2 26.3.1", "known_error": "In our tests against HSE06 with spin–orbit coupling, r²SCAN's mean masses were 8% off for the electrons of 12 semiconductors and 13% off for the holes of nine, which were mostly too light."}, "notes": ["A carrier's mass is the harmonic mean over directions.", "The distance to the next band is the least at one k-point, among the states within 0.1 eV of the edge.", "Spin–orbit coupling on its heavy atoms can change the masses markedly.", "Coordinates of k are in the reciprocal axes of the conventional cell.", "The remaining notes are on the crystal's structure and ground state.", "With spin–orbit coupling a gap in r²SCAN is usually too narrow, so it needn't be nearer the real one than the gap without."], "caution": "The crystal's structure or ground state is in some doubt; see the notes after the results.", "structure": {"cell": {"a": 7.013, "b": 7.011, "c": 12.404, "beta": 116.4}, "sites": [["Tl", "4e", 0.3375, 0.2098, 0.4548], ["Pt", "2a", 0, 0, 0], ["Pt", "4e", 0.0007, 0.5731, 0.7674], ["Pt", "4e", 0.4997, 0.1868, 0.2551], ["S", "4e", 0.1545, 0.6572, 0.388], ["S", "4e", 0.2559, 0.0602, 0.6645], ["S", "4e", 0.2575, 0.5663, 0.6932]], "relaxed_in": "r²SCAN", "starting_structure": "a calculated one from the Materials Project"}, "values": {"electron_mass_mₑ": 0.89, "electron_masses_by_direction_mₑ": {"at 7° from a": 0.55, "along b": 0.83, "at 7° from the normal to the ab plane": 2.8}, "electron_density_of_states_mass_mₑ": 2.7, "effective_density_of_conduction_states_at_300_K_per_cm3": 1.1e+20, "conduction_bottom_at": "zone-boundary point k = (0.5, 0.5, −0.5)", "distance_to_the_next_conduction_band_eV": 0.0, "hole_mass_mₑ": 1.4, "hole_masses_by_direction_mₑ": {"at 16° from a": 0.84, "along b": 1.7, "at 16° from the normal to the ab plane": 2.4}, "hole_density_of_states_mass_mₑ": 1.6, "effective_density_of_valence_states_at_300_K_per_cm3": 5.2e+19, "valence_top_at": "zone-boundary point k = (0.5, 0, 0)", "distance_to_the_next_valence_band_eV": 0.0}, "ground_state": {"method": "r²SCAN", "program": "dft", "energy_above_hull_meV_per_atom": 0, "magnetic_order": "none"}, "notes_on_the_results": {"notes": ["Two bands meet at the conduction bottom, to within 5 meV.", "The remaining notes are on the crystal's structure and ground state.", "The ground state's band edges weren't searched for again with spin–orbit coupling, so its gap with that may be too wide.", "Without spin–orbit coupling, a narrow gap in r²SCAN of a compound of Sb, Te, Hg or Tl can be too wide as well as too narrow."]}, "run_times": {"this_property": ["r²SCAN single point with band energies, 6 runs (26 atoms, 18 k-points): from 17 s (bands at 32 k-points) to 61 s (bands at 320 k-points) on 16 vCPUs (AMD EPYC), summing to 4.7 min.", "r²SCAN single point with band energies (26 atoms, 18 k-points, bands at 1 k-point): 18 s on 4 vCPUs (AMD EPYC).", "BoltzTraP2, band interpolation and Boltzmann transport (26 atoms, 10 bands, 734 irreducible k-points): 20 s on 4 vCPUs (AMD EPYC).", "Together these used 77 vCPU-minutes."]}}